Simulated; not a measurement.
{"formula": "KTl2Ni2F7", "space_group": "I4/mmm", "property": "effective masses", "method": {"name": "r²SCAN+U without spin–orbit coupling or phonons, as the bare bands' conductivity masses, averaged over each edge's carriers at 300 K", "program": "The DFT code and BoltzTraP2 26.3.1", "known_error": "We have no test on magnets, whose masses depend strongly on the functional and the U."}, "notes": ["A carrier's mass is the harmonic mean over directions.", "The distance to the next band is the least at one k-point, among the states within 0.1 eV of the edge.", "The masses are averaged over magnetic domains.", "Spin–orbit coupling on its heavy atoms can change the masses markedly.", "The moments are held in their order, which a real crystal may have lost at 300 K. Another order, even of nearly the same energy, can halve or double a heavy mass.", "Values are capped at 50 mₑ. A heavier mass is only rough, and the interpolation's noise can make it far too light.", "These masses can depend strongly on the U, and with the same U two codes differed by a quarter in one of our tests. Real carriers in such a crystal may hop as small polarons, which are left out.", "The remaining notes are on the crystal's structure and ground state.", "In our tests on five chlorides and bromides, the gap in r²SCAN with a U was up to 1.5 eV too narrow. We have tested no fluoride, whose gap may be several eV too narrow.", "With spin–orbit coupling a gap in r²SCAN+U is usually too narrow, so it needn't be nearer the real one than the gap without.", "r²SCAN+U can choose the wrong magnetic order, or give one to a crystal that really has none."], "structure": {"cell": {"a": 4.029, "c": 22.111}, "sites": [["K", "2a", 0, 0, 0], ["Tl", "4e", 0, 0, 0.1849], ["Ni", "4e", 0, 0, 0.4093], ["F", "2b", 0, 0, 0.5], ["F", "4e", 0, 0, 0.3196], ["F", "8g", 0, 0.5, 0.0897]], "relaxed_in": "r²SCAN+U (U = 2.4 eV on Ni)", "starting_structure": "a calculated one from the Alexandria database"}, "values": {"electron_mass_mₑ": 0.92, "electron_masses_by_direction_mₑ": {"in the ab plane": 0.62, "along c": 15}, "electron_density_of_states_mass_mₑ": 2.7, "effective_density_of_conduction_states_at_300_K_per_cm3": 1.1e+20, "distance_to_the_next_conduction_band_of_its_spin_eV": 0.0, "hole_mass_mₑ": 2.0, "hole_masses_by_direction_mₑ": {"in the ab plane": 1.3, "along c": "over 50"}, "hole_density_of_states_mass_mₑ": 5.9, "effective_density_of_valence_states_at_300_K_per_cm3": 3.6e+20, "distance_to_the_next_valence_band_of_its_spin_eV": 0.0}, "ground_state": {"method": "r²SCAN+U", "program": "dft", "energy_above_hull_meV_per_atom": 0, "magnetic_order": "antiferromagnetic"}, "notes_on_the_results": {"notes": ["Holes: 1.32 mₑ in the ab plane and over 170 along c, with a harmonic mean of 1.97. Their density-of-states mass, with all bands and valleys, is 5.88 mₑ. At the edge's own wavevector, the next band of its spin lies 0.04 eV lower. Among the states within 0.1 eV of the edge, that vertical distance falls to zero.", "The magnetic cell is twice as large as the crystal's primitive cell. That folds the bands, so the next band can be the same one, brought from another wavevector."]}, "run_times": {"this_property": ["r²SCAN+U single point with band energies, 7 runs (24 atoms, 100 k-points, spin-polarised): from 27 s (bands at 2 k-points) to 2.1 min (bands at 320 k-points) on 16 vCPUs, summing to 8.8 min.", "BoltzTraP2, band interpolation and Boltzmann transport (24 atoms, 16 bands, 654 irreducible k-points): 13 s on 4 vCPUs (Intel Xeon).", "Together these used 2.3 vCPU-hours."]}}